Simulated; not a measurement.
{"formula": "MgPd3", "space_group": "P6_3/mmc", "property": "a calculation that gave no result", "of": {"calculation": "the spins' linear response", "settings": {"transition": "Curie", "functional": "r2SCAN"}}, "method": {"name": "the spins' linear response, for the crystal as relaxed in r²SCAN", "program": "dft"}, "caution": "The crystal's structure or ground state is in some doubt; see the notes after the results.", "structure": {"cell": {"a": 5.587, "c": 4.514}, "sites": [["Mg", "2c", "1/3", "2/3", 0.25], ["Pd", "6h", 0.8333, 0.6666, 0.25]], "relaxed_in": "r²SCAN", "starting_structure": "a calculated one from the Alexandria database"}, "ground_state": {"method": "r²SCAN", "program": "dft", "energy_above_hull_meV_per_atom": 21, "magnetic_order": "ferromagnetic", "kind_of_order_is_decided_in_this_method": false}, "notes_on_the_results": {"notes": ["The calculation in r²SCAN gave no ordering temperature. In this calculation the moments die, so there is nothing to couple.", "The remaining notes are on the crystal's structure and ground state.", "The crystal lies 21 meV per atom above another structure of this formula, one from the Materials Project in space group I4/mmm.", "The magnetic order is undecided, since the lowest states are too close to rank with confidence. DFT often gives a metal weak moments that the real one lacks, so this one's may not be real."]}, "run_times": {"this_calculation": ["r²SCAN single point (8 atoms, 150 k-points, spin-polarised, light settings): 15 s on 4 vCPUs (Intel Xeon)."]}}